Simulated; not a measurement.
{"formula": "Ca2Pt2Au", "space_group": "Immm", "property": "relaxed structure and formation energy", "method": {"name": "r²SCAN", "program": "our DFT code", "known_error": "On alloys and other crystals with few anions or none in our tests, it missed measured formation enthalpies by 0.05 eV per atom and volumes by 1.5% on average. Its competing phases and elements may have used any of our builds. Put on one zero, their energies agreed within 0.13 meV per atom in nine of ten, but about one magnetic run in fifty ended in another state."}, "notes": ["A learned potential took the relaxation's first steps, and DFT finished it. No distortion of lower symmetry was looked for, except any that an order of spins or orbitals brings, so the crystal may be unstable against one.", "The values with spin–orbit coupling rest on a further run, with no atom moved. All the others leave it out. In our tests on six compounds, our DFT code and VASP differed by 0.01 eV per atom on average in the coupling's effect on the formation energy.", "The hull is built from a list of measured and predicted phases of these elements, in the same method. Most of those were relaxed by a learned potential and then loosely by DFT, which in a few left the potential's cell as it was.", "In our tests the cohesive energies of 22 transition metals missed by 0.4 eV per atom on average, and a compound carries its elements' errors in proportion.", "The states at the Fermi level are averaged over about 0.1 eV.", "The formation energy is relative to fcc Ca, fcc Pt and fcc Au.", "Our list of phases has no other structure of this formula, so none was compared."], "values": {"formation_energy_eV_per_atom": -0.946, "energy_above_hull_meV_per_atom": 10, "cohesive_energy_eV_per_atom": 4.74, "band_gap_eV": 0.0, "states_at_fermi_level_per_eV_per_atom": 0.33, "unenhanced_sommerfeld_coefficient_mJ_per_K2_per_mol_of_atoms": 0.77, "density_g_per_cm3": 10.34, "volume_Å3_per_atom": 21.43, "magnetic_order": "none", "formation_energy_with_spin_orbit_eV_per_atom": -0.92, "band_gap_with_spin_orbit_eV": 0.0, "states_at_fermi_level_with_spin_orbit_per_eV_per_atom": 0.32, "dimensions_of_bonding": 3, "is_polar": false, "nearest_neighbours_Å": {"Pt–Pt": 2.61, "Pt–Au": 2.72, "Ca–Pt": 2.94}, "neighbours": {"Ca": "6 Pt (2 at 2.94 and 4 at 3.10 Å), 4 Au (2 at 3.28 and 2 at 3.39 Å) and 5 Ca (1 at 3.36 and 4 at 3.71 Å)", "Pt": "2 Pt at 2.61 and 3.04 Å, 2 Au at 2.72 Å and 6 Ca (2 at 2.94 and 4 at 3.10 Å)", "Au": "4 Pt at 2.72 Å and 8 Ca (4 at 3.28 and 4 at 3.39 Å) [distorted icosahedron]"}, "lowest_mixture_of_other_formulas": [{"formula": "CaPt2", "space_group": "Fd-3m", "share_of_atoms": 0.6, "formation_energy_eV_per_atom": -1.024, "structure_is_from": "the Materials Project"}, {"formula": "CaAu", "space_group": "P2_1/m", "share_of_atoms": 0.4, "formation_energy_eV_per_atom": -0.853, "structure_is_by_analogy": true}], "energy_above_that_mixture_meV_per_atom": 10}, "structure": {"cell": {"a": 4.523, "b": 5.645, "c": 8.393}, "sites": [["Ca", "4i", 0, 0, 0.3001], ["Pt", "4g", 0, 0.2692, 0], ["Au", "2b", 0, 0.5, 0.5]], "relaxed_in": "r²SCAN", "before_relaxation": {"source": "a guess, made by putting other elements into a structure that a learned potential had relaxed, and scaling its cell", "space_group": "Immm", "cell": {"a": 4.514, "b": 5.664, "c": 8.401}, "sites": [["Ca", "4i", 0, 0, 0.2998], ["Pt", "4g", 0, 0.2689, 0], ["Au", "2b", 0, 0.5, 0.5]]}}, "notes_on_the_results": {"notes": ["No lower state came from starting with parallel spins."]}, "run_times": {"relaxation_and_ground_state": ["The learned potential PET-MAD, first guess at the structure, which DFT may not use (5 atoms): 15 s on 4 vCPUs (AMD EPYC).", "Our DFT code, r²SCAN single point, 5 runs (5 atoms): from 11 s (384 k-points, spin-polarised, light settings) to 27 s (864 k-points) on 4 vCPUs (Intel Xeon), summing to 79 s.", "Our DFT code, r²SCAN relaxation (5 atoms, 384 k-points, 4 steps): 27 s on 4 vCPUs (Intel Xeon).", "Our DFT code, r²SCAN single point with band energies (5 atoms, 576 k-points, bands at 322 k-points): 21 s on 4 vCPUs (Intel Xeon).", "Our DFT code, r²SCAN single point with density of states (5 atoms, 256 k-points, 2,048-point k-mesh for the density of states): 15 s on 4 vCPUs (Intel Xeon).", "Our DFT code, r²SCAN+SOC single point with density of states (5 atoms, 256 k-points, 2,048-point k-mesh for the density of states): 29 s on 16 vCPUs (AMD EPYC).", "Together these used 18 vCPU-minutes."]}}